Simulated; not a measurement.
{"formula": "FePa(PO4)2", "space_group": "P-1", "property": "band gap", "method": {"name": "HSE06, without phonons or spin–orbit coupling", "program": "dft", "known_error": "We have no test on such magnets, and in our tests on four magnetic dioxides of actinides HSE06 missed the measured gap by 0.3 eV on average."}, "notes": ["Whether the gap is direct is judged in the zone of the magnetic cell, which is twice as large as the crystal's primitive cell and folds its bands.", "Excitations within a partly filled d shell can absorb light far below this gap.", "Spin–orbit coupling, which is left out, splits a partly filled f shell, and may change this gap markedly.", "The remaining notes are on the crystal's structure and ground state.", "Few compounds of Pa have been made, so a missing competing phase is likelier than usual.", "A partly filled 5f shell has several states in r²SCAN, and a calculation can end in one that is up to 0.1 eV per atom above the lowest, with another gap and another ranking of the magnetic orders. An order of the 5f electrons can distort a crystal far more here than it really does: in our tests it strained a cubic one by 3.5%.", "r²SCAN puts the filled 5f levels of protactinium too high and the empty ones too low, so the real gap may be much wider than r²SCAN's, as it was by 1.5 to 2 eV in our tests of three dioxides.", "r²SCAN+U can choose the wrong magnetic order, or give one to a crystal that really has none."], "caution": "The crystal's structure or ground state is in some doubt; see the notes after the results.", "structure": {"cell": {"a": 5.122, "b": 5.126, "c": 6.69, "alpha": 89.03, "beta": 89.16, "gamma": 60.39}, "sites": [["Fe", "1a", 0, 0, 0], ["Pa", "1b", 0, 0, 0.5], ["P", "2i", 0.3343, 0.3354, 0.2893], ["O", "2i", 0.1581, 0.1847, 0.2186], ["O", "2i", 0.1854, 0.6642, 0.2192], ["O", "2i", 0.3322, 0.3304, 0.518], ["O", "2i", 0.3378, 0.8366, 0.7818]], "relaxed_in": "r²SCAN+U (U = 2.5 eV on Fe)", "starting_structure": "a calculated one from the Alexandria database"}, "values": {"band_gap_eV": 2.95, "gap_type": "indirect, but nearly direct", "least_direct_gap_eV": 2.97, "band_gap_with_spin_orbit_eV": null, "sizes_of_the_largest_moments_within_atomic_spheres_μB": {"Fe": 3.52, "Pa": 0.86}}, "ground_state": {"method": "r²SCAN+U", "program": "dft", "energy_above_hull_meV_per_atom": 72, "band_gap_eV": 0.9, "band_gap_with_spin_orbit_eV": 0.83, "magnetic_order": "antiferromagnetic", "kind_of_order_is_decided_in_this_method": false}, "notes_on_the_results": {"notes": ["HSE06 with spin–orbit coupling isn't set up here for magnets. The change that the coupling makes in r²SCAN+U would leave a gap of 2.88 eV, but what it does to this partly filled shell there needn't hold in HSE06.", "The remaining notes are on the crystal's structure and ground state.", "The crystal's relaxation began in space group P-3m1 with 12 atoms in the primitive cell, and didn't keep that symmetry.", "The lowest calculated mixture of competing phases rests on the fitted energy of Fe, with which that metal's compounds are usually off by 0.1 eV for each of its atoms, and seldom by over 0.3. Alloys and other metal-rich compounds of Fe are left out in r²SCAN+U, and one of them might lower the mixture.", "The ground state's moments on protactinium are the spins alone, without the orbital moments that spin–orbit coupling brings. The real moments on protactinium, and their order, may be quite different, or they may vanish.", "The magnetic order is undecided, since the lowest states are too close to rank with confidence."]}, "run_times": {"this_property": ["HSE06 single point with band energies, 2 runs (24 atoms, 24 k-points, bands at 5 k-points, spin-polarised): 7.2 to 23 min each on 16 vCPUs (AMD EPYC).", "PBEsol+U single point, 2 runs (24 atoms, 12 k-points, spin-polarised): 15 to 84 s each on 4 vCPUs.", "PBEsol+U search for the lowest filling of the orbitals (24 atoms, 12 k-points, spin-polarised, light settings): 72 s on 4 vCPUs (AMD EPYC).", "Together these used 8.1 vCPU-hours."]}}